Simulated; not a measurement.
{"formula": "C8H8HoNO9", "space_group": "P-1", "property": "electric field gradients and quadrupole couplings", "method": {"name": "r²SCAN+rVV10", "program": "our DFT code", "known_error": "In our tests on 74 crystals, 83 quadrupole couplings of various elements lay typically 10% from the measured ones, and within 25% four times in five, though small ones can be far off."}, "notes": ["The gradients are for atoms at rest. Vzz is the tensor's principal value of largest size. A coupling is the size of eQVzz/h, for the isotope's tabulated quadrupole moment Q (Stone, IAEA, INDC(NDS)-0833, 2021). A site's number counts its element's sites in the structure's order.", "Our tests had no ²H, and no ¹⁴N in a molecule. Where water or a CH₃, NH₃ or NH₄ group turns, a measured coupling is an average, and can be far smaller.", "Any hyperfine field from the 4f moments of Ho is left out.", "The remaining notes are on the crystal's structure and ground state.", "Ho is calculated as trivalent, with its 4f electrons held in the core, so their moment and levels are left out. Its PAW file is pslibrary's, regenerated with an added f projector that was set by agreement with VASP.", "The gap in r²SCAN+rVV10 is usually too narrow, but the 4f levels that are left out, above all Pr's and Tb's, can really lie inside a wide gap, and make the real one narrower still."], "caution": "Some of these results are doubtful; see the notes after them.", "values": {"sites": {"N": {"Vzz_1e21_V_per_m2": 1.92, "asymmetry": 0.84, "Vzz_axis": "at 90° to the line to its nearest atom, an H", "isotope": "14N", "quadrupole_coupling_size_MHz": 0.949, "highest_NQR_line_MHz": 0.911}, "H1": {"Vzz_1e21_V_per_m2": 2.74, "asymmetry": 0.08, "isotope": "2H", "quadrupole_coupling_size_MHz": 0.189, "highest_NQR_line_MHz": 0.146}, "H2": {"Vzz_1e21_V_per_m2": 2.92, "asymmetry": 0.08, "isotope": "2H", "quadrupole_coupling_size_MHz": 0.202, "highest_NQR_line_MHz": 0.156}, "H3": {"Vzz_1e21_V_per_m2": 2.19, "asymmetry": 0.19, "isotope": "2H", "quadrupole_coupling_size_MHz": 0.151, "highest_NQR_line_MHz": 0.121}, "H4": {"Vzz_1e21_V_per_m2": 4.11, "asymmetry": 0.12, "isotope": "2H", "quadrupole_coupling_size_MHz": 0.284, "highest_NQR_line_MHz": 0.221}, "H5": {"Vzz_1e21_V_per_m2": 3.75, "asymmetry": 0.13, "isotope": "2H", "quadrupole_coupling_size_MHz": 0.259, "highest_NQR_line_MHz": 0.203}, "H6": {"Vzz_1e21_V_per_m2": 3.35, "asymmetry": 0.11, "isotope": "2H", "quadrupole_coupling_size_MHz": 0.231, "highest_NQR_line_MHz": 0.18}, "H7": {"Vzz_1e21_V_per_m2": 2.78, "asymmetry": 0.06, "isotope": "2H", "quadrupole_coupling_size_MHz": 0.192, "highest_NQR_line_MHz": 0.147}, "H8": {"Vzz_1e21_V_per_m2": 3.45, "asymmetry": 0.1, "isotope": "2H", "quadrupole_coupling_size_MHz": 0.239, "highest_NQR_line_MHz": 0.185}, "Ho": {"Vzz_1e21_V_per_m2": null}, "C1": {"Vzz_1e21_V_per_m2": 3.67, "asymmetry": 0.29}, "C2": {"Vzz_1e21_V_per_m2": -2.84, "asymmetry": 0.54}, "C3": {"Vzz_1e21_V_per_m2": -2.55, "asymmetry": 0.5}, "C4": {"Vzz_1e21_V_per_m2": 2.66, "asymmetry": 0.99}, "C5": {"Vzz_1e21_V_per_m2": 2.35, "asymmetry": 0.4}, "C6": {"Vzz_1e21_V_per_m2": 3.8, "asymmetry": 0.21}, "C7": {"Vzz_1e21_V_per_m2": 3.62, "asymmetry": 0.35}, "C8": {"Vzz_1e21_V_per_m2": 3.79, "asymmetry": 0.36}, "O1": {"Vzz_1e21_V_per_m2": -12.1, "asymmetry": 0.47, "isotope": "17O", "quadrupole_coupling_size_MHz": 7.49, "highest_NQR_line_MHz": 2.16}, "O2": {"Vzz_1e21_V_per_m2": -11.2, "asymmetry": 0.7, "isotope": "17O", "quadrupole_coupling_size_MHz": 6.96, "highest_NQR_line_MHz": 1.94}, "O3": {"Vzz_1e21_V_per_m2": -11.8, "asymmetry": 0.63, "isotope": "17O", "quadrupole_coupling_size_MHz": 7.28, "highest_NQR_line_MHz": 2.05}, "O4": {"Vzz_1e21_V_per_m2": 14.1, "asymmetry": 0.78, "isotope": "17O", "quadrupole_coupling_size_MHz": 8.73, "highest_NQR_line_MHz": 2.39}, "O5": {"Vzz_1e21_V_per_m2": -10.4, "asymmetry": 0.89, "isotope": "17O", "quadrupole_coupling_size_MHz": 6.43, "highest_NQR_line_MHz": 1.73}, "O6": {"Vzz_1e21_V_per_m2": -15.1, "asymmetry": 0.77, "isotope": "17O", "quadrupole_coupling_size_MHz": 9.36, "highest_NQR_line_MHz": 2.57}, "O7": {"Vzz_1e21_V_per_m2": -12.5, "asymmetry": 0.31, "isotope": "17O", "quadrupole_coupling_size_MHz": 7.73, "highest_NQR_line_MHz": 2.28}, "O8": {"Vzz_1e21_V_per_m2": -12.7, "asymmetry": 0.84, "isotope": "17O", "quadrupole_coupling_size_MHz": 7.87, "highest_NQR_line_MHz": 2.14}, "O9": {"Vzz_1e21_V_per_m2": -12.2, "asymmetry": 0.79, "isotope": "17O", "quadrupole_coupling_size_MHz": 7.55, "highest_NQR_line_MHz": 2.07}}}, "structure": {"cell": {"a": 7.67, "b": 7.867, "c": 9.34, "alpha": 110.76, "beta": 96.71, "gamma": 94.25}, "sites": [["N", "2i", 0.0023, 0.2005, 0.379], ["H", "2i", -0.0186, 0.635, 0.3903], ["H", "2i", 0.0156, 0.9671, 0.8512], ["H", "2i", 0.1169, 0.2766, 0.3728], ["H", "2i", 0.2842, 0.0474, 0.0998], ["H", "2i", 0.333, 0.948, 0.2159], ["H", "2i", 0.3367, 0.6727, 0.8779], ["H", "2i", 0.4162, 0.069, 0.5953], ["H", "2i", 0.4687, 0.7988, 0.8262], ["Ho", "2i", 0.3582, 0.5273, 0.1927], ["C", "2i", 0.0461, 0.5418, 0.9487], ["C", "2i", 0.057, 0.7503, 0.4846], ["C", "2i", 0.0755, 0.9394, 0.7476], ["C", "2i", 0.212, 0.8447, 0.4672], ["C", "2i", 0.2272, 0.0408, 0.7392], ["C", "2i", 0.2964, 0.992, 0.6012], ["C", "2i", 0.3074, 0.2033, 0.8794], ["C", "2i", 0.4216, 0.427, 0.4875], ["O", "2i", 0.0446, 0.4551, 0.1697], ["O", "2i", 0.2082, 0.5999, 0.9941], ["O", "2i", 0.2442, 0.2274, 1.003], ["O", "2i", 0.2714, 0.7984, 0.3354], ["O", "2i", 0.2993, 0.4081, 0.3768], ["O", "2i", 0.3804, 0.0048, 0.149], ["O", "2i", 0.4248, 0.341, 0.5754], ["O", "2i", 0.4203, 0.6723, 0.8058], ["O", "2i", 0.4278, 0.3148, 0.8704]], "relaxed_in": "r²SCAN+rVV10", "starting_structure": "a measured one from the Crystallography Open Database"}, "ground_state": {"method": "r²SCAN+rVV10", "program": "our DFT code", "energy_above_hull_meV_per_atom": 131, "magnetic_order_without_4f_moments": "none"}, "notes_on_the_results": {"notes": ["In 10²¹ V/m², Vzz comes out as +7.69 (asymmetry 0.58) at Ho. That isn't given as a value, since the 4f electrons are frozen as a round shell, which leaves out their own gradient.", "By Löwdin's projections, N's p orbital along the axis of Vzz holds 1.19 electrons, and the two across it 1.35 each on average. These counts move charge from anions to cations, so they compare only between sites with like neighbours, and to about 0.03 electron. In our tests an imbalance of under 0.2 electron followed the gradient poorly.", "Where the asymmetry is near 1, Vzz's sign and axis say little."]}, "run_times": {"this_property": ["Our DFT code, r²SCAN+rVV10 single point with electric field gradients (54 atoms, 80 k-points): 28 s on 16 vCPUs (AMD EPYC).", "Our DFT code, r²SCAN+rVV10 single point (54 atoms, 80 k-points): 50 s on 16 vCPUs (AMD EPYC).", "Together these used 21 vCPU-minutes."]}}